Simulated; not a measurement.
{"formula": "CaYMg2", "space_group": "Fm-3m", "property": "relaxed structure and formation energy", "method": {"name": "r²SCAN", "program": "dft", "known_error": "On alloys and other crystals with few anions or none in our tests, it missed measured formation enthalpies by 0.05 eV per atom and volumes by 1.5% on average. Its competing phases and elements may have used any of our builds. Put on one zero, their energies agreed within 0.13 meV per atom in nine of ten, but about one magnetic run in fifty ended in another state."}, "notes": ["A learned potential took the relaxation's first steps, and DFT finished it. No distortion of lower symmetry was looked for, except any that an order of spins or orbitals brings, so the crystal may be unstable against one.", "The hull is built from a list of measured and predicted phases of these elements, in the same method. Most of those were relaxed by a learned potential and then loosely by DFT, which in a few left the potential's cell as it was.", "In our tests the cohesive energies of 22 transition metals missed by 0.4 eV per atom on average, and a compound carries its elements' errors in proportion.", "The states at the Fermi level are averaged over about 0.1 eV.", "The formation energy is relative to fcc Ca, hcp Y (ferromagnetic in r²SCAN, unlike the real metal; the moments lower that metal by about 40 meV per Y atom) and hcp Mg."], "values": {"formation_energy_eV_per_atom": -0.076, "energy_above_hull_meV_per_atom": 30, "cohesive_energy_eV_per_atom": 2.48, "band_gap_eV": 0.0, "states_at_fermi_level_per_eV_per_atom": 0.77, "unenhanced_sommerfeld_coefficient_mJ_per_K2_per_mol_of_atoms": 1.8, "density_g_per_cm3": 2.52, "volume_Å3_per_atom": 29.26, "magnetic_order": "none", "dimensions_of_bonding": 3, "is_polar": false, "nearest_neighbours_Å": {"Ca–Mg": 3.36, "Y–Mg": 3.36}, "neighbours": {"Ca": "8 Mg at 3.36 Å and 6 Y at 3.88 Å", "Y": "8 Mg at 3.36 Å and 6 Ca at 3.88 Å", "Mg": "4 Y at 3.36 Å and 4 Ca at 3.36 Å"}, "shortest_distances_of_other_pairs_Å": {"Mg–Mg": 3.88}, "lowest_mixture_of_other_formulas": [{"formula": "YMg", "space_group": "Pm-3m", "share_of_atoms": 0.5, "formation_energy_eV_per_atom": -0.112, "structure_is_from": "the Materials Project"}, {"formula": "CaMg2", "space_group": "P6_3/mmc", "share_of_atoms": 0.375, "formation_energy_eV_per_atom": -0.131, "structure_is_from": "the Materials Project"}, {"formula": "Ca", "share_of_atoms": 0.125}], "energy_above_that_mixture_meV_per_atom": 30}, "structure": {"cell": {"a": 7.765}, "sites": [["Ca", "4a", 0, 0, 0], ["Y", "4b", 0.5, 0.5, 0.5], ["Mg", "8c", 0.25, 0.25, 0.25]], "relaxed_in": "r²SCAN", "before_relaxation": {"source": "a calculated one from the Alexandria database", "space_group": "Fm-3m", "cell": {"a": 7.755}, "sites": [["Ca", "4a", 0, 0, 0], ["Y", "4b", 0.5, 0.5, 0.5], ["Mg", "8c", 0.25, 0.25, 0.25]]}}, "notes_on_the_results": {"notes": ["Another structure of this formula, one from Alexandria in space group P4/mmm, lies 18 meV per atom below the crystal. That structure has a formation energy of −0.094 eV per atom and 29.4 Å³ per atom, and is listed with 4 atoms in its primitive cell. On its own mesh of k-points, that structure's gap is zero in r²SCAN.", "The relaxed crystal is itself among the listed phases, one built by analogy with a form of CaSmMg₂.", "No lower state came from starting with parallel or opposed spins."]}, "run_times": {"relaxation_and_ground_state": ["The learned potential PET-MAD, first guess at the structure, which DFT may not use (4 atoms): 9 s on 4 vCPUs (Intel Xeon).", "r²SCAN single point, 8 runs: from 4 s (4 atoms, 7×7×7 k-mesh, light settings) to 18 s (8 atoms, 216 k-points, spin-polarised, light settings) on 4 vCPUs (Intel Xeon), summing to 71 s.", "r²SCAN relaxation, 2 runs (4 atoms, 4 steps): 9 s (7×7×7 k-mesh) and 17 s (12×12×12 k-mesh) on 4 vCPUs (Intel Xeon).", "r²SCAN single point with band energies (4 atoms, 7×7×7 k-mesh, bands at 72 k-points): 5 s on 4 vCPUs (Intel Xeon).", "Together these used 7.4 vCPU-minutes."]}}